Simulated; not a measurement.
{"formula": "Ti3PdN", "space_group": "I4/mcm", "property": "relaxed structure and formation energy", "method": {"name": "r²SCAN", "program": "dft", "known_error": "On compounds other than oxides and halides in our tests, it missed measured formation enthalpies by 0.06 eV per atom and volumes by 1.6% on average. Its competing phases and elements may have used any of our builds. Put on one zero, their energies agreed within 0.13 meV per atom in nine of ten, but about one magnetic run in fifty ended in another state."}, "notes": ["A learned potential took the relaxation's first steps, and DFT finished it. No distortion of lower symmetry was looked for, except any that an order of spins or orbitals brings, so the crystal may be unstable against one.", "The hull is built from a list of measured and predicted phases of these elements, in the same method. Most of those were relaxed by a learned potential and then loosely by DFT, which in a few left the potential's cell as it was.", "In our tests the cohesive energies of 22 transition metals missed by 0.4 eV per atom on average, and a compound carries its elements' errors in proportion.", "The states at the Fermi level are averaged over about 0.1 eV.", "A label such as Ti1 counts that element's sites, in the structure's order."], "structure": {"cell": {"a": 5.75, "c": 8.265}, "sites": [["Ti", "4a", 0, 0, 0.25], ["Ti", "8h", 0.2106, 0.7106, 0], ["Pd", "4b", 0, 0.5, 0.25], ["N", "4c", 0, 0, 0]], "relaxed_in": "r²SCAN", "before_relaxation": {"source": "a calculated one, made by putting other elements into a structure from the Materials Project or the Crystallography Open Database and relaxing it with the learned potential PET-OMat", "space_group": "I4/mcm", "cell": {"a": 5.752, "c": 8.368}, "sites": [["Ti", "4a", 0, 0, 0.25], ["Ti", "8h", 0.2033, 0.7033, 0], ["Pd", "4b", 0, 0.5, 0.25], ["N", "4c", 0, 0, 0]]}}, "values": {"formation_energy_eV_per_atom": -1.122, "energy_above_hull_meV_per_atom": 0, "cohesive_energy_eV_per_atom": 5.71, "band_gap_eV": 0.0, "states_at_fermi_level_per_eV_per_atom": 0.52, "unenhanced_sommerfeld_coefficient_mJ_per_K2_per_mol_of_atoms": 1.22, "density_g_per_cm3": 6.42, "volume_Å3_per_atom": 13.66, "magnetic_order": "none", "dimensions_of_bonding": 3, "is_polar": false, "nearest_neighbours_Å": {"Ti–N": 2.06, "Ti–Pd": 2.68}, "neighbours": {"Ti1": "2 N at 2.07 Å (180° apart), 4 Pd at 2.88 Å and 8 Ti at 2.92 Å", "Ti2": "2 N at 2.06 Å (162° apart), 4 Pd (2 at 2.68 and 2 at 3.13 Å) and 9 Ti (4 at 2.91, 4 at 2.92 and 1 at 3.42 Å)", "Pd": "12 Ti (4 at 2.68, 4 at 2.88 and 4 at 3.13 Å)", "N": "6 Ti (4 at 2.06 and 2 at 2.07 Å) [NTi₆ octahedron]"}, "lowest_mixture_of_other_formulas": [{"formula": "Ti4Pd2N", "space_group": "Fd-3m", "share_of_atoms": 0.7, "formation_energy_eV_per_atom": -0.945, "structure_is_by_analogy": true}, {"formula": "Ti2N", "space_group": "P4_2/mnm", "share_of_atoms": 0.3, "formation_energy_eV_per_atom": -1.458, "structure_is_from": "the Materials Project"}], "energy_above_that_mixture_meV_per_atom": -23}, "notes_on_the_results": {"notes": ["The formation energy is relative to ω-Ti (lower in r²SCAN than its usual form), fcc Pd (ferromagnetic in r²SCAN, unlike the real metal; the moments lower that metal by about 10 meV per Pd atom) and N₂ molecules.", "Another structure of this formula, one from Alexandria in space group Imma, lies 1 meV per atom below the crystal, which counts as a tie, and has nearly the same volume.", "No lower state came from starting with parallel or opposed spins. The first, coarse run had moments, which died in the relaxation."]}, "run_times": {"relaxation_and_ground_state": ["r²SCAN single point, 11 runs: from 6 s (10 atoms, 75 k-points, spin-polarised) to 78 s (20 atoms, 108 k-points, spin-polarised, light settings) on 4 vCPUs, summing to 4.7 min.", "r²SCAN relaxation (10 atoms, 7×7×7 k-mesh, spin-polarised, 7 steps): 4 s on one H100 GPU.", "r²SCAN relaxation (10 atoms, 7×7×7 k-mesh, spin-polarised, 7 steps): 24 s on 4 vCPUs (Intel Xeon 6975P-C).", "r²SCAN single point with band energies (10 atoms, 7×7×7 k-mesh, bands at 153 k-points): 20 s on 4 vCPUs (Intel Xeon 6975P-C).", "Together these used 22 vCPU-minutes and 4 s of an H100."]}}